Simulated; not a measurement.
{"formula": "Ca2LaPd", "space_group": "Pnma", "property": "plasma frequency and Fermi velocity", "method": {"name": "r²SCAN", "program": "The DFT code and BoltzTraP2 26.3.1", "known_error": "In our tests on 28 metals, its plasma frequencies missed the measured ones by 13% in the median and were mostly too high, most of all in the magnets Fe and FeSn, at 1.7 and 2.6 times the measured."}, "notes": ["BoltzTraP2 interpolated the bands from 490 irreducible k-points. The sums over the Fermi surface are at 300 K, without spin–orbit coupling. The plasma frequency is Drude's, unscreened. All electrons are taken to have one mean free path λ, which isn't calculated. Correlations that make electrons heavier are left out.", "These are the figures of the magnetic order that is given, and can change much with that order."], "caution": "The crystal's structure or ground state is in some doubt; see the notes after the results.", "values": {"plasma_frequency_eV": 1.7, "rms_fermi_velocity_1e5_m_per_s": 1.9, "resistivity_times_mean_free_path_1e-16_ohm_m2": 35.9, "lowest_plasma_frequency_eV": 1.64, "highest_plasma_frequency_eV": 1.75, "resistivity_times_mean_free_path_along_best_axis_1e-16_ohm_m2": 32.5, "resistivity_times_mean_free_path_along_worst_axis_1e-16_ohm_m2": 43.4, "spin_polarisation_of_current_percent": -6}, "structure": {"cell": {"a": 7.609, "b": 10.207, "c": 6.635}, "sites": [["Ca", "8d", 0.1734, 0.0679, 0.1659], ["La", "4c", 0.0422, 0.25, 0.6434], ["Pd", "4c", 0.3777, 0.25, 0.4553]], "relaxed_in": "r²SCAN", "starting_structure": "a calculated one from the Alexandria database"}, "ground_state": {"method": "r²SCAN", "program": "dft", "energy_above_hull_meV_per_atom": 36, "magnetic_order": "ferromagnetic", "kind_of_order_is_decided_in_this_method": false}, "notes_on_the_results": {"notes": ["The plasma frequency is 1.75 eV along b, 1.69 along a and 1.64 along c, with a root mean square of 1.70.", "The resistivity times λ is 32.5 × 10⁻¹⁶ Ω m² along b, 33.8 along a and 43.4 along c, with a harmonic mean of 35.9.", "The mean plasma frequency is 1.16 eV for the majority spin and 1.23 eV for the minority spin, which add in squares. In these sums the two spins have 0.57 and 0.41 states per eV and atom, with root-mean-square velocities of 1.71 and 2.14 × 10⁵ m/s. With one relaxation time, the current's spin polarisation is 6%, in favour of the minority spin.", "The remaining notes are on the crystal's structure and ground state.", "The magnetic order is undecided, since a rougher run with opposed spins, which are slight within the atomic spheres, ended near or below parallel spins and wasn't followed up. DFT often gives a metal weak moments that the real one lacks, so this one's may not be real."]}, "run_times": {"this_property": ["r²SCAN single point with band energies, 7 runs (16 atoms, 180 k-points, spin-polarised): from 92 s (bands at 36 k-points) to 5.7 min (bands at 490 k-points) on 16 vCPUs (Intel Xeon), summing to 25 min.", "BoltzTraP2, band interpolation and Boltzmann transport, 4 runs (16 atoms): from 2 s (22 bands, 36 irreducible k-points) to 3 s (23 bands, 490 irreducible k-points) on 4 vCPUs (AMD EPYC), summing to 9 s.", "Together these used 6.8 vCPU-hours."]}}